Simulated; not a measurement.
{"formula": "Ba2CaWO6", "space_group": "C2/m", "property": "lattice thermal conductivity", "of": {"temperature_K": 600}, "method": {"name": "the phonons' Boltzmann equation with three-phonon, four-phonon and isotope scattering, and wave-like tunnelling between branches, on forces from r²SCAN", "program": "The DFT code, phono3py 4.13 and FourPhonon 1.3, with our own scripts for the force constants", "known_error": "In our tests near 300 K, some in PBEsol, crystals that were too anharmonic for this method or had imaginary modes came out at 0.3 to 4 times the measured value."}, "notes": ["An element's sites are numbered in the order in which the structure lists them.", "Wavevectors q are in the reciprocal axes of the conventional cell.", "The values leave out spin–orbit coupling.", "The remaining notes are on the crystal's structure and ground state.", "In a wide-gap oxide of Ti, V, Nb, Ta, Mo or W, the gap in r²SCAN is typically 0 to 15% below the measured edge of absorption, by our tests."], "caution": "Some of these results are doubtful; see the notes after them.", "values": {"conductivity_W_per_m_K": null}, "structure": {"cell": {"a": 10.282, "b": 5.933, "c": 5.962, "beta": 125.35}, "sites": [["Ba", "4i", 0.2498, 0, 0.7487], ["Ca", "2a", 0, 0, 0], ["W", "2d", 0, 0.5, 0.5], ["O", "4i", 0.272, 0, 0.2342], ["O", "8j", 0.0195, 0.2708, 0.2922]], "relaxed_in": "r²SCAN", "starting_structure": "a calculated one from the Materials Project"}, "ground_state": {"method": "r²SCAN", "program": "dft", "energy_above_hull_meV_per_atom": 0, "magnetic_order": "none"}, "notes_on_the_results": {"notes": ["The conductivity isn't settled, since at 600 K the calculated widths of its phonons are on average 13.5% of their frequencies, and we trust this perturbation theory only up to 8%. Without four-phonon scattering, whose calculated rates are unsure once they are so high, the mean width would be 7.5%. The fitted force constants give no imaginary phonon.", "The solution itself came to 0.92 W/(m K), as a mean over directions. That and the figures below may be far off, and count as no values. In our tests, crystals that were too anharmonic mostly came out at 0.4 to 0.9 times their measured conductivities, but CuI at 4 times. The force constants were fitted to the forces in 142 randomly displaced supercells, with Born charges found by perturbation theory with r²SCAN.", "By direction, the solution came to 0.90 W/(m K) along a, 0.92 along b and 0.91 along c.", "The heat capacity is 2.63 MJ/(m³ K). In displacements as large as classical thermal motion's, the cubic forces are 22% of the harmonic ones. The strongest bonds set that figure, which says little of a loosely held atom. Over all the modes, most of which carry little heat, the phonons' widths are on average 13.5% of their frequencies, and would be 7.5% without four-phonon scattering. Four-phonon collisions make 36% of the scattering of those that carry the heat.", "Half of the heat is carried by phonons below 118 cm⁻¹, and nine tenths below 383, in a spectrum that reaches 827 and whose widest gap runs from 447 to 563. Half is carried by free paths of over 0.58 nm, in modes that hold 10.0% of the heat capacity. Half is carried by phonons that are faster than 1.9 km/s, and half by those that live longer than 0.33 ps. These medians follow whichever modes still carry the heat, so more scattering can raise them.", "By frequency, in steps of 50 cm⁻¹ from zero, the shares of the heat are 19, 24, 17, 3, 3, 7, 12, 8 and 4%, with 2% above 450. By branch, counted from the lowest at each wavevector, the first 6 carry 10, 18, 3, 7, 3 and 2%, and the other 24 together 58%.", "These are the 8 modes with the largest shares of the heat on this mesh of 810 wavevectors, each with its number of equivalent wavevectors, its frequency, speed and lifetime, and their joint share: branch 4 at q = (0, 0, 1/9), ×2, 41 cm⁻¹, 5.1 km/s, 2.7 ps, 2.3%; branch 2 at q = (1/5, 0, 0), ×2, 24 cm⁻¹, 2.9 km/s, 4.5 ps, 1.2%; branch 2 at q = (0, 0, 1/9), ×2, 24 cm⁻¹, 3.0 km/s, 3.7 ps, 1.1%; branch 2 at q = (1/5, 0, −1/9), ×2, 23 cm⁻¹, 3.1 km/s, 3.2 ps, 1.0%; branch 4 at q = (1/5, 0, 0), ×2, 45 cm⁻¹, 5.3 km/s, 0.88 ps, 0.8%; branch 2 at q = (1/5, 1/9, −1/9), ×4, 30 cm⁻¹, 3.0 km/s, 1.6 ps, 0.8%; branch 2 at q = (1/5, 1/9, 0), ×4, 32 cm⁻¹, 3.1 km/s, 1.3 ps, 0.7%; branch 2 at q = (0, 1/9, 1/9), ×4, 28 cm⁻¹, 3.0 km/s, 1.3 ps, 0.6%. The modes nearest Γ also stand for the longer waves that the mesh misses, so their shares, and those of the lowest frequencies, depend on the mesh. The four-phonon rates are sampled at random, so the lifetime and share of a mode that is scattered mostly that way can be far off.", "It would be 38% higher without four-phonon scattering, the same with one isotope of each element, and 2% lower by relaxation times, which treat every collision as resisting the flow. Tunnelling between modes gives 55% of it, or 0.51 W/(m K), which is left out of the shares of the heat above. Our own correction for the longest sound waves, which phono3py's mesh samples poorly, gives 3% of the conductivity. In grains of 100 nm, whose walls scatter every phonon, it is 0.91 W/(m K), or 99% as much. Of the heat in those grains, tunnelling aside, half is carried below 119 cm⁻¹ and nine tenths below 383, and the lowest three branches carry 30%. Tunnelling isn't calculated again for the mean values without four-phonon scattering, with one isotope of each element and in grains, but is held at 0.51 W/(m K).", "By the fitted force constants, the lowest optical mode at Γ is 23 cm⁻¹, with 99% of its kinetic energy on O (58% on O2 and 41% on O1); and the lowest mode of the waves that double the cell, at the zone-boundary point q = (1, 0, 0), is 50 cm⁻¹, with 51% of its kinetic energy on Ba and 49% on O (48% on O2). Under 40 cm⁻¹ the fit can be off by tens of cm⁻¹, and can hide a weak instability.", "At 600 K its phonons are strongly damped. Heat then also shifts their frequencies, which is left out, and can change the value by a third or more.", "A separate calculation of its harmonic spectrum, by frozen waves, found no imaginary mode at its own wavevectors."]}, "run_times": {"this_property": ["Drawing of randomly displaced supercells: 1 s on 4 vCPUs (AMD EPYC).", "r²SCAN single point, 132 runs: from 7 s (30 atoms, 4 k-points) to 23 s (40 atoms, 2×2×2 k-mesh) on 4 vCPUs (AMD EPYC), summing to 32 min.", "r²SCAN single point, 14 runs (50 atoms): from 10 s (2×2×2 k-mesh) to 36 s (12 k-points) on 16 vCPUs (AMD EPYC), summing to 3.4 min.", "r²SCAN DFPT permittivity and Born charges with their ground state (10 atoms, 4×4×4 k-mesh, further k-points of its own for the field's response): 10 s on 16 vCPUs (AMD EPYC).", "phono3py and FourPhonon, phonon Boltzmann transport with three-phonon scattering and randomly sampled four-phonon processes, after a fit of force constants to given forces (10 atoms, 810 three-phonon q-points): 3.1 min on 16 vCPUs (Intel Xeon).", "Together these used 3.9 vCPU-hours."]}}